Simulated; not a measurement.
{"series": "A molecule breaks one of a surface atom's bonds (the etchant: HF; the proton's relay: none; the surface: α-quartz SiO₂(10-10) with 7.6 vicinal silanols per nm²; the site: 1; the atom's end groups at first: F; the kind of bond: one to the solid; the earlier steps' gas: HF)", "what_changes": "the number of earlier steps on that atom", "about": "These values are gathered from the members' own records, and the series may have further members that aren't given here. A pair of members is compared in the methods that have both. The methods disagree on it if two put it in opposite orders, each by more than any stated margin, and it's otherwise too close to tell if one is within that margin. Signs are counted likewise. A percentage is null where the mean size is within the margin. Agreement between methods doesn't show that they're right.", "quantities": [{"quantity": "the barrier from the lowest earlier minimum on the surface to the saddle, in eV", "methods_and_checks": ["Plane-wave PAW DFT on slabs in VASP 6.6.1, with no zero-point terms. A learned potential proposed the structures, r²SCAN+rVV10 converged them, and any other method is a single point on those. Where 17 saddles from the same search were set against experiments, mostly for small molecules on silicon and metals, r²SCAN+rVV10's energy from the gas was off by 0.38 eV on average (70% of their mean size), and too low in 16. Against seven measured activation energies of eliminations from silanes, halodisilanes and germanes in the gas, r²SCAN+rVV10 with zero-point terms was off by 0.18 eV on average (8%), and missed our mark on the changes between like reactions (0.28 eV off, or about 100% of their mean size). On those molecules ωB97M-V (7%) and CCSD(T) (5%) met our marks. The highest step of one atom's removal didn't predict the measured activation energies of eight whole etches of Si and SiO₂, and missed our mark. Three of those, all by halogens or their atoms, had a stage for which no path to a stable product was found, and the other five were off by 0.8 eV on average (about 80%). These checks, and any counts of repeated searches, are from calculations in our DFT code, another code. The quickest 26 of 28 steps that were searched afresh in both codes had the same sort of outcome, though in one a search found only a part of the path. Their r²SCAN+rVV10 barriers and other energies differed by a mean 0.018 eV (under 2%), and by at most 0.05 eV but for two reaction energies (0.13 and 0.28 eV), whose searches probably found different products. The other 2 weren't compared. RPBE has no dispersion term, so can put a state that dispersion binds, as it does a large adsorbed molecule, far too high. The methods' agreement is therefore also counted without it. A value “on a cluster” is a hybrid's on the slab, corrected to the named method on a cluster that is cut from it, and so isn't independent of that hybrid's."], "agreement": {"margin": 0.03, "all methods but CCSD(T) on a cluster and RPBE and ωB97M-V on a cluster": {"on_each_pair's_order": {"agree": 3, "disagree": 0}}, "all methods": {"on_each_pair's_order": {"agree": 3, "disagree": 0}}, "HSE06-D3(BJ) against r²SCAN+rVV10": {"on_each_pair's_order": {"agree": 3, "disagree": 0}, "mean_difference": 0.113, "mean_absolute_difference_as_percent_of_the_mean_size": 7.4}, "rev-vdW-DF2 against r²SCAN+rVV10": {"on_each_pair's_order": {"agree": 3, "disagree": 0}, "mean_difference": -0.0333, "mean_absolute_difference_as_percent_of_the_mean_size": 2.2}, "CCSD(T) on a cluster against r²SCAN+rVV10": {"on_each_pair's_order": {"agree": 3, "disagree": 0}, "mean_difference": 0.25, "mean_absolute_difference_as_percent_of_the_mean_size": 16.4}, "RPBE against r²SCAN+rVV10": {"on_each_pair's_order": {"agree": 3, "disagree": 0}, "mean_difference": 0.233, "mean_absolute_difference_as_percent_of_the_mean_size": 15.3}, "ωB97M-V on a cluster against r²SCAN+rVV10": {"on_each_pair's_order": {"agree": 3, "disagree": 0}, "mean_difference": 0.127, "mean_absolute_difference_as_percent_of_the_mean_size": 8.3}}}, {"quantity": "the largest rise on the whole way from the reactants to the products, any desorption included, in eV", "methods_and_checks": ["Plane-wave PAW DFT on slabs in VASP 6.6.1, with no zero-point terms. A learned potential proposed the structures, r²SCAN+rVV10 converged them, and any other method is a single point on those. Where 17 saddles from the same search were set against experiments, mostly for small molecules on silicon and metals, r²SCAN+rVV10's energy from the gas was off by 0.38 eV on average (70% of their mean size), and too low in 16. Against seven measured activation energies of eliminations from silanes, halodisilanes and germanes in the gas, r²SCAN+rVV10 with zero-point terms was off by 0.18 eV on average (8%), and missed our mark on the changes between like reactions (0.28 eV off, or about 100% of their mean size). On those molecules ωB97M-V (7%) and CCSD(T) (5%) met our marks. The highest step of one atom's removal didn't predict the measured activation energies of eight whole etches of Si and SiO₂, and missed our mark. Three of those, all by halogens or their atoms, had a stage for which no path to a stable product was found, and the other five were off by 0.8 eV on average (about 80%). These checks, and any counts of repeated searches, are from calculations in our DFT code, another code. The quickest 26 of 28 steps that were searched afresh in both codes had the same sort of outcome, though in one a search found only a part of the path. Their r²SCAN+rVV10 barriers and other energies differed by a mean 0.018 eV (under 2%), and by at most 0.05 eV but for two reaction energies (0.13 and 0.28 eV), whose searches probably found different products. The other 2 weren't compared. RPBE has no dispersion term, so can put a state that dispersion binds, as it does a large adsorbed molecule, far too high. The methods' agreement is therefore also counted without it. A value “on a cluster” is a hybrid's on the slab, corrected to the named method on a cluster that is cut from it, and so isn't independent of that hybrid's."], "agreement": {"margin": 0.03, "all methods but CCSD(T) on a cluster and RPBE and ωB97M-V on a cluster": {"on_each_pair's_order": {"agree": 3, "disagree": 0}}, "all methods": {"on_each_pair's_order": {"agree": 3, "disagree": 0}}, "HSE06-D3(BJ) against r²SCAN+rVV10": {"on_each_pair's_order": {"agree": 3, "disagree": 0}, "mean_difference": 0.113, "mean_absolute_difference_as_percent_of_the_mean_size": 7.4}, "rev-vdW-DF2 against r²SCAN+rVV10": {"on_each_pair's_order": {"agree": 3, "disagree": 0}, "mean_difference": -0.0333, "mean_absolute_difference_as_percent_of_the_mean_size": 2.2}, "CCSD(T) on a cluster against r²SCAN+rVV10": {"on_each_pair's_order": {"agree": 3, "disagree": 0}, "mean_difference": 0.25, "mean_absolute_difference_as_percent_of_the_mean_size": 16.4}, "RPBE against r²SCAN+rVV10": {"on_each_pair's_order": {"agree": 3, "disagree": 0}, "mean_difference": 0.233, "mean_absolute_difference_as_percent_of_the_mean_size": 15.3}, "ωB97M-V on a cluster against r²SCAN+rVV10": {"on_each_pair's_order": {"agree": 3, "disagree": 0}, "mean_difference": 0.127, "mean_absolute_difference_as_percent_of_the_mean_size": 8.3}}}, {"quantity": "the saddle's energy from the gas, in eV", "methods_and_checks": ["Plane-wave PAW DFT on slabs in VASP 6.6.1, with no zero-point terms. A learned potential proposed the structures, r²SCAN+rVV10 converged them, and any other method is a single point on those. Where 17 saddles from the same search were set against experiments, mostly for small molecules on silicon and metals, r²SCAN+rVV10's energy from the gas was off by 0.38 eV on average (70% of their mean size), and too low in 16. Against seven measured activation energies of eliminations from silanes, halodisilanes and germanes in the gas, r²SCAN+rVV10 with zero-point terms was off by 0.18 eV on average (8%), and missed our mark on the changes between like reactions (0.28 eV off, or about 100% of their mean size). On those molecules ωB97M-V (7%) and CCSD(T) (5%) met our marks. The highest step of one atom's removal didn't predict the measured activation energies of eight whole etches of Si and SiO₂, and missed our mark. Three of those, all by halogens or their atoms, had a stage for which no path to a stable product was found, and the other five were off by 0.8 eV on average (about 80%). These checks, and any counts of repeated searches, are from calculations in our DFT code, another code. The quickest 26 of 28 steps that were searched afresh in both codes had the same sort of outcome, though in one a search found only a part of the path. Their r²SCAN+rVV10 barriers and other energies differed by a mean 0.018 eV (under 2%), and by at most 0.05 eV but for two reaction energies (0.13 and 0.28 eV), whose searches probably found different products. The other 2 weren't compared. RPBE has no dispersion term, so can put a state that dispersion binds, as it does a large adsorbed molecule, far too high. The methods' agreement is therefore also counted without it. A value “on a cluster” is a hybrid's on the slab, corrected to the named method on a cluster that is cut from it, and so isn't independent of that hybrid's."], "agreement": {"margin": 0.03, "all methods but CCSD(T) on a cluster and RPBE and ωB97M-V on a cluster": {"on_each_pair's_order": {"agree": 3, "disagree": 0}}, "all methods": {"on_each_pair's_order": {"agree": 2, "disagree": 0, "too_close_to_tell": 1}}, "HSE06-D3(BJ) against r²SCAN+rVV10": {"on_each_pair's_order": {"agree": 3, "disagree": 0}, "mean_difference": 0.203, "mean_absolute_difference_as_percent_of_the_mean_size": 25.6}, "rev-vdW-DF2 against r²SCAN+rVV10": {"on_each_pair's_order": {"agree": 3, "disagree": 0}, "mean_difference": 0.05, "mean_absolute_difference_as_percent_of_the_mean_size": 6.3}, "CCSD(T) on a cluster against r²SCAN+rVV10": {"on_each_pair's_order": {"agree": 3, "disagree": 0}, "mean_difference": 0.347, "mean_absolute_difference_as_percent_of_the_mean_size": 43.7}, "RPBE against r²SCAN+rVV10": {"on_each_pair's_order": {"agree": 2, "disagree": 0, "too_close_to_tell": 1}, "mean_difference": 0.623, "mean_absolute_difference_as_percent_of_the_mean_size": 78.6}, "ωB97M-V on a cluster against r²SCAN+rVV10": {"on_each_pair's_order": {"agree": 3, "disagree": 0}, "mean_difference": 0.21, "mean_absolute_difference_as_percent_of_the_mean_size": 26.5}}}, {"quantity": "the adsorption energy, in eV", "methods_and_checks": ["Plane-wave PAW DFT on slabs in VASP 6.6.1, with no zero-point terms. A learned potential proposed the structures, r²SCAN+rVV10 converged them, and any other method is a single point on those. Where 17 saddles from the same search were set against experiments, mostly for small molecules on silicon and metals, r²SCAN+rVV10's energy from the gas was off by 0.38 eV on average (70% of their mean size), and too low in 16. Against seven measured activation energies of eliminations from silanes, halodisilanes and germanes in the gas, r²SCAN+rVV10 with zero-point terms was off by 0.18 eV on average (8%), and missed our mark on the changes between like reactions (0.28 eV off, or about 100% of their mean size). On those molecules ωB97M-V (7%) and CCSD(T) (5%) met our marks. The highest step of one atom's removal didn't predict the measured activation energies of eight whole etches of Si and SiO₂, and missed our mark. Three of those, all by halogens or their atoms, had a stage for which no path to a stable product was found, and the other five were off by 0.8 eV on average (about 80%). These checks, and any counts of repeated searches, are from calculations in our DFT code, another code. The quickest 26 of 28 steps that were searched afresh in both codes had the same sort of outcome, though in one a search found only a part of the path. Their r²SCAN+rVV10 barriers and other energies differed by a mean 0.018 eV (under 2%), and by at most 0.05 eV but for two reaction energies (0.13 and 0.28 eV), whose searches probably found different products. The other 2 weren't compared. RPBE has no dispersion term, so can put a state that dispersion binds, as it does a large adsorbed molecule, far too high. The methods' agreement is therefore also counted without it. A value “on a cluster” is a hybrid's on the slab, corrected to the named method on a cluster that is cut from it, and so isn't independent of that hybrid's."], "agreement": {"margin": 0.03, "all methods but CCSD(T) on a cluster and RPBE and ωB97M-V on a cluster": {"on_each_pair's_order": {"agree": 2, "disagree": 0, "too_close_to_tell": 1}}, "all methods": {"on_each_pair's_order": {"agree": 1, "disagree": 0, "too_close_to_tell": 2}}, "HSE06-D3(BJ) against r²SCAN+rVV10": {"on_each_pair's_order": {"agree": 2, "disagree": 0, "too_close_to_tell": 1}, "mean_difference": 0.0867, "mean_absolute_difference_as_percent_of_the_mean_size": 12.0}, "rev-vdW-DF2 against r²SCAN+rVV10": {"on_each_pair's_order": {"agree": 2, "disagree": 0, "too_close_to_tell": 1}, "mean_difference": 0.0767, "mean_absolute_difference_as_percent_of_the_mean_size": 10.6}, "CCSD(T) on a cluster against r²SCAN+rVV10": {"on_each_pair's_order": {"agree": 2, "disagree": 0, "too_close_to_tell": 1}, "mean_difference": 0.09, "mean_absolute_difference_as_percent_of_the_mean_size": 12.4}, "RPBE against r²SCAN+rVV10": {"on_each_pair's_order": {"agree": 1, "disagree": 0, "too_close_to_tell": 2}, "mean_difference": 0.383, "mean_absolute_difference_as_percent_of_the_mean_size": 53.0}, "ωB97M-V on a cluster against r²SCAN+rVV10": {"on_each_pair's_order": {"agree": 2, "disagree": 0, "too_close_to_tell": 1}, "mean_difference": 0.0767, "mean_absolute_difference_as_percent_of_the_mean_size": 10.6}}}, {"quantity": "the reaction energy, in eV"}]}